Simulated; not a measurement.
{"formula": "LiInSe2", "space_group": "Pna2_1", "property": "point defect", "of": {"defect": "Li on In's site"}, "method": {"name": "DD-RSH-CAM supercell at one k-point, with the atoms held where r²SCAN+rVV10 left them after a search in PBEsol, and corrected for its size", "program": "VASP 6.6.1, with our DFT code for the band gap and the permittivities, and pydefect 0.10.1 for the correction"}, "notes": ["Charges from +2 to −2 were calculated, in a supercell of 48 atoms whose images lie 9.9 Å apart. There, at one mean-value k-point, away from Γ, VASP relaxed 18 defect structures with PBEsol, and then, with r²SCAN+rVV10, the best at each charge that the defect held. A relaxation stops, often at its first step in the second functional, once it is predicted to gain under 4 meV more in the first or 8 meV in the second, and that gain is counted. One that runs out of steps may have up to 50 meV left. The size correction (after Kumagai and Oba) uses a static permittivity of 7.5 to 8.4 by axis.", "VASP then ran DD-RSH-CAM on four of the defect's structures and on the perfect cell, with the atoms held. Those are the states that were stable in r²SCAN or might become so, and the hybrid hasn't tested any other charge. The valence-band top is the perfect cell's highest level, moved by r²SCAN's step from its k-point to the true top, and the gap of 3.3 eV is DD-RSH-CAM's by our DFT code. DD-RSH-CAM's share of exact exchange falls from 100% at short range to 19% at long range, which is the inverse of the crystal's electronic permittivity, and is half way between at 0.4 Å.", "This Li has no valence electron left to give once the defect's charge is −2, so at 0 the further holes are on the host's atoms. Only the nearest neighbours are listed, so longer bonds may be left out.", "The remaining notes are on the crystal's structure and ground state.", "The gap in r²SCAN+rVV10 is typically 20 to 30% too narrow, by our tests."], "caution": "Some of these results are doubtful; see the notes after them.", "structure": {"cell": {"a": 7.22, "b": 8.419, "c": 6.824}, "sites": [["Li", "4a", 0.0872, 0.1233, 0], ["In", "4a", 0.0802, 0.6257, 0.0019], ["Se", "4a", 0.0811, 0.6307, 0.3823], ["Se", "4a", 0.0824, 0.121, 0.3722]], "relaxed_in": "r²SCAN+rVV10", "starting_structure": "a calculated one from the Materials Project"}, "values": {"host_band_gap_eV": 3.31, "stable_charges": [0, -2], "transition_levels": [{"charges": "0/-2", "above_valence_band_eV": 1.78, "below_conduction_band_eV": 1.53}]}, "ground_state": {"method": "r²SCAN+rVV10", "program": "our DFT code", "energy_above_hull_meV_per_atom": 0, "magnetic_order": "none"}, "notes_on_the_results": {"notes": ["As the Fermi level rises through the gap, the defect's charge goes from 0 to −2. (0/−2) lies 1.78 eV above the valence-band top and 1.53 eV below the conduction-band bottom. It takes more than one electron at once (negative U), and there the charge −1 lies 0.28 eV higher. No positive state was found to be stable in the gap.", "Counting from the valence-band top, the study from r²SCAN+rVV10's energies, in HSE06's gap of 2.7 eV, has (0/−1) unsettled at 0.96 eV; (−1/−2) at 1.43 eV. That puts (−1/−2) 1.22 eV below HSE06's conduction-band bottom. That study's energy at a charge of −1 isn't plain r²SCAN's, whose self-interaction tends to spread a carrier. The trapped hole's energy is taken from its orbital, as calculated in the same structure without that carrier.", "At a charge of −2, it has 4 Se at 2.50 to 2.52 Å, where In had 4 Se at 2.59 Å. At a charge of 0, it has 4 Se at 2.40 to 2.63 Å, where In had 4 Se at 2.59 Å, and lies 0.7 Å off the site, and 2 Se atoms have moved 0.9 to 1.0 Å off their sites, and two Se have formed a bond of 2.41 Å.", "With self-interaction taken out, the study in r²SCAN traps a hole 1.43 eV from the valence-band top, at a charge of −1. Methods can differ by half an eV or more on such a carrier, even on one structure.", "Another form of this crystal is 1 meV per atom lower, so this one may be unstable to a distortion that this supercell can't hold."], "on_the_method": {"known_error": "This sort of defect wasn't checked systematically, but donors' levels deeper than 0.1 eV were 0.4 eV from measured ones on average, and anion vacancies' 0.2 eV."}}, "run_times": {"this_property": ["Our DFT code, r²SCAN DFPT permittivity and Born charges with their ground state (16 atoms, 36 k-points, further k-points of its own for the field's response): 3.3 min on 4 vCPUs (Intel Xeon 6975P-C).", "Our DFT code, RPA@r²SCAN dielectric matrix at one q-point with its ground state (16 atoms, 2 k-points, 1,730 empty bands, 150 eV screening cutoff): 1.9 min on 16 vCPUs (Intel Xeon).", "Our DFT code, DD-RSH-CAM single point (16 atoms, 36 k-points): 3.1 min on 16 vCPUs (Intel Xeon).", "Our DFT code, r²SCAN single point, 2 runs (16 atoms): 13 s (24 k-points) and 29 s (96 k-points) on 4 vCPUs (Intel Xeon 6975P-C).", "Our DFT code, r²SCAN single point with band energies, 3 runs (16 atoms): from 15 s (24 k-points, bands at 4 k-points) to 53 s (54 k-points, bands at 4 k-points) on 4 vCPUs (Intel Xeon), summing to 2.0 min.", "Our DFT code, HSE06 single point (16 atoms, 36 k-points): 1.8 min on 16 vCPUs (AMD EPYC).", "Our DFT code, r²SCAN DFPT Γ-point phonons, permittivity and Born charges with their ground state (16 atoms, 36 k-points, further k-points of its own for the field's response): 73 s on 16 vCPUs (AMD EPYC).", "pydefect, finite-size charge corrections, 28 runs: 1 to 4 s each on 4 vCPUs, summing to 65 s.", "Its runs, timed or not, include those on the perfect crystal, and the semilocal search for the defect's structures."]}}